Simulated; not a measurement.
{"formula": "Fe4Rh2Ir3", "space_group": "C2/m", "property": "Mössbauer parameters", "of": {"nucleus": "193Ir"}, "method": {"name": "r²SCAN", "program": "dft", "known_error": "These runs use the DFT code's usual PAW data, as the ground state did."}, "notes": ["The hyperfine field rests on the calculated magnetic order, leaves out its orbital and dipolar parts, which can be as large, and isn't given as a value. It has hardly been tested at this nucleus, and may be several times off.", "Spin–orbit coupling is left out, which can move the gradients at and beside Ir. In our tests it moved some heavy elements' by next to nothing, and Bi's in Bi₂Se₃ by over half.", "The gradients are those of the magnetic state, whose order, uneven filling of the orbitals or slight distortion can give a site a gradient or an asymmetry that the structure's symmetry forbids.", "The remaining notes are on the crystal's structure and ground state.", "r²SCAN puts the magnetic metals Cr, Fe and Co too low in energy beside many of their compounds, so one that has been made can seem unstable, most of all where that element is among its competing phases.", "r²SCAN can give a metal moments that are too large, or that the real one lacks, and can choose the wrong order."], "structure": {"cell": {"a": 8.142, "b": 3.836, "c": 7.901, "beta": 103.97}, "sites": [["Fe", "4i", 0.0063, 0, 0.3346], ["Fe", "4i", 0.3368, 0, 0.1099], ["Rh", "4i", 0.3286, 0, 0.779], ["Ir", "2a", 0, 0, 0], ["Ir", "4i", 0.3359, 0, 0.4397]], "relaxed_in": "r²SCAN", "starting_structure": "a calculated one from the Alexandria database"}, "values": {"sites": {"Ir1": {"isomer_shift_mm_per_s": 0.75, "quadrupole_splitting_mm_per_s": 1.48, "Vzz_1e21_V_per_m2": 9.56, "asymmetry": 0.17, "Vzz_axis": "at 48° to its shortest bond (to Fe)", "contact_hyperfine_field_T": null}, "Ir2": {"isomer_shift_mm_per_s": 0.69, "quadrupole_splitting_mm_per_s": -0.57, "Vzz_1e21_V_per_m2": -3.57, "asymmetry": 0.42, "Vzz_axis": "along its bonds to Fe and Ir", "contact_hyperfine_field_T": null}}, "mean_isomer_shift_mm_per_s": 0.71}, "ground_state": {"method": "r²SCAN", "program": "dft", "energy_above_hull_meV_per_atom": 76, "magnetic_order": "antiferromagnetic"}, "notes_on_the_results": {"notes": ["The parameters are for atoms at rest. Velocities are for the γ ray of 73 keV. The splitting has the sign of eQVzz, for the ground level's tabulated quadrupole moment Q of +751 mb (Stone, IAEA, INDC(NDS)-0833, 2021). A site's number counts its element's sites in the structure's order.", "At Ir1 the calculation gives a contact hyperfine field of zero.", "At Ir2 the calculation gives a contact hyperfine field of size 51.1 T.", "By Löwdin's projections in the DFT code, Ir1's d orbitals hold 8.09 electrons, and dxy + dx²−y² − (dxz + dyz)/2 − dz² is −0.07, with z along the axis of Vzz; Ir2's d orbitals hold 8.00 electrons, and dxy + dx²−y² − (dxz + dyz)/2 − dz² is +0.03, with z along the axis of Vzz. These counts move charge from anions to cations, so they compare only between sites with like neighbours, and to about 0.03 electron. A positive imbalance makes Vzz more positive, but uneven p orbitals, which aren't counted, often outweigh it.", "The isomer shift is against Ir metal, from the density at the nucleus by a straight line that is fitted to the measured shifts of 7 sites. So few sites make the known error itself unsure, and five of them are complex ions, which we calculated in salts of our own choice."]}, "run_times": {"this_property": ["r²SCAN single point with electric field gradients (18 atoms, 784 k-points, spin-polarised): 3.2 min on 16 vCPUs (Intel Xeon).", "r²SCAN single point with electric field gradients on a coarser k-mesh as a check (18 atoms, 432 k-points, spin-polarised): 3.3 min on 16 vCPUs (Intel Xeon).", "r²SCAN single point (18 atoms, 432 k-points, spin-polarised): 52 s on 16 vCPUs (AMD EPYC).", "Together these used 2.0 vCPU-hours."]}}